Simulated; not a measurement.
{"material": "amorphous Co₅₁Cr₃₄B₁₅", "nominal_atomic_percent": {"B": 15.0, "Co": 51.0, "Cr": 34.0}, "how_its_cells_were_made": "The learned potential PET-OMat-S 1.0 cooled 4 melts of about 100 atoms (starting temperature 2500 to 2700 K) at 68 to 74 K/ps, with its pressure corrected to DFT's, to 45% of their starting temperature, and then to 300 K in a few ps. VASP, in r²SCAN at one k-point, with collinear spin from a ferromagnetic start, then relaxed each glass's atoms and volume at 0 K. So fast a quench leaves more disorder than a real glass has, and the composition may really crystallise or unmix.", "cell": "Number 3 of 4. One cell's values scatter about the glass's.", "atoms_in_the_cell": {"B": 15, "Co": 51, "Cr": 34}, "structure": {"method": "A learned potential's quench, relaxed in r²SCAN by VASP.", "cubic_cell_side_angstrom": 10.228, "positions_angstrom": {"B": [[4.76, 3.07, 2.35], [5.76, 1.22, 9.48], [1.52, 7.56, 5.94], [3.3, 2.69, 6.82], [9.29, 4.84, 4.89], [5.85, 6.03, 4.22], [6.9, 6.74, 5.62], [6.32, 2.21, 5.55], [5.33, 8.88, 2.45], [2.03, 5.16, 3.6], [6.09, 0.76, 2.74], [4.08, 6.3, 0.14], [9.01, 2.99, 0.68], [3.31, 0.19, 4.57], [0.45, 8.88, 1.29]], "Co": [[4.28, 5.04, 8.53], [7.7, 7.67, 10.14], [3.61, 8.86, 3.42], [0.01, 1.65, 3.26], [4.99, 3.83, 6.59], [8.73, 6.15, 8.85], [5.54, 3.21, 9.01], [2.75, 3.41, 2.79], [2.75, 4.15, 5.42], [7.78, 1.56, 9.59], [2.94, 1.94, 8.61], [6.77, 5.34, 7.64], [5.8, 8.87, 6.67], [4.41, 4.47, 1.05], [8.55, 9.5, 0.79], [0.51, 6.46, 7.65], [0.55, 3.39, 1.66], [8.86, 10.0, 8.55], [1.92, 4.23, 7.79], [7.2, 2.96, 7.27], [2.99, 0.66, 6.49], [6.2, 2.57, 3.55], [9.04, 2.77, 5.45], [5.73, 7.93, 4.29], [8.78, 6.28, 6.22], [4.42, 1.97, 0.53], [4.06, 1.22, 2.9], [9.17, 1.86, 7.62], [4.51, 4.54, 3.92], [8.35, 5.3, 1.19], [0.94, 5.69, 5.39], [7.95, 6.23, 3.87], [9.98, 8.62, 6.82], [5.08, 6.23, 6.21], [2.22, 1.73, 1.25], [6.36, 4.84, 2.59], [0.68, 3.65, 4.21], [3.91, 9.92, 1.17], [1.99, 1.69, 4.35], [9.85, 0.41, 5.59], [9.64, 4.31, 7.26], [1.52, 9.4, 5.04], [1.97, 10.18, 9.96], [5.24, 8.13, 0.36], [2.1, 5.46, 1.52], [7.23, 9.37, 2.94], [6.58, 9.61, 8.88], [4.21, 2.25, 5.03], [9.06, 7.63, 2.26], [2.83, 6.25, 6.93], [6.19, 0.06, 0.87]], "Cr": [[2.62, 3.72, 10.1], [4.15, 9.95, 8.82], [7.05, 4.42, 5.22], [2.58, 7.97, 0.57], [0.48, 2.47, 9.35], [10.16, 5.54, 2.92], [8.09, 3.95, 9.25], [5.24, 1.31, 7.28], [8.52, 3.62, 3.09], [7.92, 8.69, 5.12], [0.96, 0.4, 7.76], [8.06, 1.35, 1.96], [7.86, 1.04, 4.33], [6.69, 3.15, 0.98], [6.75, 7.15, 2.01], [0.2, 8.49, 9.29], [4.63, 7.47, 8.42], [1.77, 10.03, 2.56], [10.17, 0.86, 0.77], [3.26, 6.66, 4.58], [4.39, 6.71, 2.27], [3.71, 8.55, 5.92], [6.21, 5.65, 10.15], [9.7, 9.63, 3.2], [5.52, 0.16, 4.77], [0.12, 6.81, 0.62], [7.66, 7.87, 7.57], [7.48, 0.43, 6.64], [2.24, 6.19, 9.29], [9.95, 7.64, 4.58], [2.21, 8.48, 7.83], [1.47, 7.51, 2.99], [1.08, 2.41, 6.5], [0.21, 4.72, 9.83]]}}, "density": {"method": "The volume that VASP's r²SCAN gave after the learned potential's quench.", "known_error": "Against 31 measured amorphous metals it was 3% high on average, and its root-mean-square error in a change was 9%.", "g_per_cm3": 7.66}}